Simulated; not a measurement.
{"series": "dissociative adsorption, as the reaction changes (crystal: Si; face: (111)-2×2 with adatoms; cover of the other sites: none; at an adatom and the nearest rest atom (bare Si and bare Si))", "what_changes": "the reaction", "about": "These values are gathered from the members' own records, and the series may have further members that aren't given here. A pair of members is compared in the methods that have both. The methods disagree on it if two put it in opposite orders, each by more than any stated margin, and it's otherwise too close to tell if one is within that margin. Signs are counted likewise. A percentage is null where the mean size is within the margin. Agreement between methods doesn't show that they're right.", "quantities": [{"quantity": "the barrier from the lowest earlier minimum on the surface to the saddle, in eV", "methods_and_checks": ["Plane-wave PAW DFT on slabs in VASP 6.6.1, with no zero-point terms. A learned potential proposed the structures, r²SCAN+rVV10 converged them, and any other method is a single point on those. This sort of step missed our check against measurements. Against 3 measured activation energies of hydrides' and HCl's sticking on Si(001) and Ge(001), with zero-point terms added and the lowest of our mechanisms for each, r²SCAN+rVV10 was off by 0.33 eV on average (98% of their mean size), and too low in each. On the same structures the error was 0.26 eV (77%) in HSE06-D3(BJ), 0.21 eV (62%) in rev-vdW-DF2, 0.19 eV (57%) in RPBE. An apparent activation energy of sticking is only a rough measure of the saddle's energy from the gas. These checks, and any counts of repeated searches, are from calculations in our DFT code, another code. On our DFT code's structures for 81 cases, VASP's barriers and energies differed from that code's by a mean 0.016 eV in r²SCAN+rVV10 (1.4% of their mean size), by 0.009 eV or less in HSE06-D3(BJ) and RPBE (under 1%), and by 0.031 eV in rev-vdW-DF2 (3%). In the 38 quickest of 64 cases that were repeated whole, r²SCAN+rVV10's values differed by a median 0.013 eV (1%). But three of those searches ended with another path or site, and had values up to fourfold, or 1.5 eV, apart. RPBE has no dispersion term, so can put a state that dispersion binds, as it does a large adsorbed molecule, far too high. The methods' agreement is therefore also counted without it."], "members": [{"member": "AlCl₃(g) → AlCl₂* + Cl*", "note": "Its own record lists a doubt.", "r²SCAN+rVV10": 0.21, "HSE06-D3(BJ)": 0.1, "rev-vdW-DF2": 0.23, "RPBE": 0.09}, {"member": "AsH₂C(CH₃)₃(g) → AsHC(CH₃)₃* + H*", "note": "Its own record lists a doubt.", "r²SCAN+rVV10": 0.18, "HSE06-D3(BJ)": 0.27, "rev-vdW-DF2": 0.04, "RPBE": -0.02}, {"member": "BCl₃(g) → BCl₂* + Cl*", "r²SCAN+rVV10": 0.22, "HSE06-D3(BJ)": 0.22, "rev-vdW-DF2": 0.21, "RPBE": 0.18}, {"member": "Ga(CH₃)₃(g) → Ga(CH₃)₂* + CH₃*", "r²SCAN+rVV10": 0.18, "HSE06-D3(BJ)": 0.16, "rev-vdW-DF2": 0.19, "RPBE": 0.19}, {"member": "GeCl₄(g) → GeCl₃* + Cl*", "note": "No path was found."}, {"member": "Ge₂H₆(g) → Ge₂H₅* + H*", "note": "Its value was withheld."}, {"member": "H₂O(g) → OH* + H*", "r²SCAN+rVV10": 0.16, "HSE06-D3(BJ)": 0.19, "rev-vdW-DF2": 0.17, "RPBE": 0.31}, {"member": "NH₃(g) → NH₂* + H*", "note": "Its own record lists a doubt.", "r²SCAN+rVV10": 0.66, "HSE06-D3(BJ)": 0.69, "rev-vdW-DF2": 0.51, "RPBE": 0.57}, {"member": "SbH₃(g) → SbH₂* + H*", "note": "No path was found."}, {"member": "SiCl₄(g) → SiCl₃* + Cl*", "note": "Its own record lists a doubt. Its saddle is very loose, or another motion's.", "r²SCAN+rVV10": 0.35, "HSE06-D3(BJ)": 0.3, "rev-vdW-DF2": 0.28, "RPBE": 0.58}, {"member": "SiF₄(g) → SiF₃* + F*", "r²SCAN+rVV10": 0.25, "HSE06-D3(BJ)": 0.28, "rev-vdW-DF2": 0.15, "RPBE": 0.54}, {"member": "SiHCl₃(g) → SiCl₃* + H*", "note": "Its own record lists a doubt.", "r²SCAN+rVV10": 0.37, "HSE06-D3(BJ)": 0.35, "rev-vdW-DF2": 0.32, "RPBE": 0.55}, {"member": "SiH₃CH₃(g) → SiH₃* + CH₃*", "r²SCAN+rVV10": 1.17, "HSE06-D3(BJ)": 1.12, "rev-vdW-DF2": 1.16, "RPBE": 1.28}, {"member": "SiH₃Cl(g) → SiH₂Cl* + H*", "r²SCAN+rVV10": 0.52, "HSE06-D3(BJ)": 0.52, "rev-vdW-DF2": 0.5, "RPBE": 0.66}, {"member": "SiH₃Cl(g) → SiH₃* + Cl*", "r²SCAN+rVV10": 0.15, "HSE06-D3(BJ)": 0.08, "rev-vdW-DF2": 0.14, "RPBE": 0.17}, {"member": "Si₃H₈(g) → SiH(SiH₃)₂* + H*", "r²SCAN+rVV10": 0.64, "HSE06-D3(BJ)": 0.69, "rev-vdW-DF2": 0.63, "RPBE": 0.66}, {"member": "Si₃H₈(g) → Si₂H₅* + SiH₃*", "r²SCAN+rVV10": 0.43, "HSE06-D3(BJ)": 0.5, "rev-vdW-DF2": 0.48, "RPBE": 0.37}, {"member": "SnCl₄(g) → SnCl₃* + Cl*", "note": "A path with no barrier was found."}], "agreement": {"margin": 0.03, "all methods but RPBE": {"on_each_member's_sign": {"agree": 14, "disagree": 0}, "on_each_pair's_order": {"agree": 64, "disagree": 10, "too_close_to_tell": 17}}, "all methods": {"on_each_member's_sign": {"agree": 13, "disagree": 0, "too_close_to_tell": 1}, "on_each_pair's_order": {"agree": 55, "disagree": 16, "too_close_to_tell": 20}}, "HSE06-D3(BJ) against r²SCAN+rVV10": {"on_each_member's_sign": {"agree": 14, "disagree": 0}, "on_each_pair's_order": {"agree": 71, "disagree": 2, "too_close_to_tell": 18}, "mean_difference": -0.00143, "mean_absolute_difference_as_percent_of_the_mean_size": 11.3, "mean_absolute_difference_in_changes_between_members_as_percent_of_their_mean_size": 22.3}, "rev-vdW-DF2 against r²SCAN+rVV10": {"on_each_member's_sign": {"agree": 14, "disagree": 0}, "on_each_pair's_order": {"agree": 71, "disagree": 2, "too_close_to_tell": 18}, "mean_difference": -0.0343, "mean_absolute_difference_as_percent_of_the_mean_size": 12.0, "mean_absolute_difference_in_changes_between_members_as_percent_of_their_mean_size": 22.8}, "RPBE against r²SCAN+rVV10": {"on_each_member's_sign": {"agree": 13, "disagree": 0, "too_close_to_tell": 1}, "on_each_pair's_order": {"agree": 65, "disagree": 7, "too_close_to_tell": 19}, "mean_difference": 0.0457, "mean_absolute_difference_as_percent_of_the_mean_size": 30.2, "mean_absolute_difference_in_changes_between_members_as_percent_of_their_mean_size": 56.9}}}, {"quantity": "the largest rise on the whole way from the reactants to the products, any desorption included, in eV", "methods_and_checks": ["Plane-wave PAW DFT on slabs in VASP 6.6.1, with no zero-point terms. A learned potential proposed the structures, r²SCAN+rVV10 converged them, and any other method is a single point on those. This sort of step missed our check against measurements. Against 3 measured activation energies of hydrides' and HCl's sticking on Si(001) and Ge(001), with zero-point terms added and the lowest of our mechanisms for each, r²SCAN+rVV10 was off by 0.33 eV on average (98% of their mean size), and too low in each. On the same structures the error was 0.26 eV (77%) in HSE06-D3(BJ), 0.21 eV (62%) in rev-vdW-DF2, 0.19 eV (57%) in RPBE. An apparent activation energy of sticking is only a rough measure of the saddle's energy from the gas. These checks, and any counts of repeated searches, are from calculations in our DFT code, another code. On our DFT code's structures for 81 cases, VASP's barriers and energies differed from that code's by a mean 0.016 eV in r²SCAN+rVV10 (1.4% of their mean size), by 0.009 eV or less in HSE06-D3(BJ) and RPBE (under 1%), and by 0.031 eV in rev-vdW-DF2 (3%). In the 38 quickest of 64 cases that were repeated whole, r²SCAN+rVV10's values differed by a median 0.013 eV (1%). But three of those searches ended with another path or site, and had values up to fourfold, or 1.5 eV, apart. RPBE has no dispersion term, so can put a state that dispersion binds, as it does a large adsorbed molecule, far too high. The methods' agreement is therefore also counted without it."], "members": [{"member": "AlCl₃(g) → AlCl₂* + Cl*", "note": "Its own record lists a doubt.", "r²SCAN+rVV10": 0.21, "HSE06-D3(BJ)": 0.1, "rev-vdW-DF2": 0.23, "RPBE": 0.09}, {"member": "AsH₂C(CH₃)₃(g) → AsHC(CH₃)₃* + H*", "note": "Its own record lists a doubt.", "r²SCAN+rVV10": 0.18, "HSE06-D3(BJ)": 0.27, "rev-vdW-DF2": 0.04, "RPBE": 0.13}, {"member": "BCl₃(g) → BCl₂* + Cl*", "r²SCAN+rVV10": 0.22, "HSE06-D3(BJ)": 0.22, "rev-vdW-DF2": 0.21, "RPBE": 0.18}, {"member": "Ga(CH₃)₃(g) → Ga(CH₃)₂* + CH₃*", "r²SCAN+rVV10": 0.18, "HSE06-D3(BJ)": 0.16, "rev-vdW-DF2": 0.19, "RPBE": 0.19}, {"member": "GeCl₄(g) → GeCl₃* + Cl*", "note": "No path was found."}, {"member": "Ge₂H₆(g) → Ge₂H₅* + H*", "note": "Its value was withheld."}, {"member": "H₂O(g) → OH* + H*", "r²SCAN+rVV10": 0.16, "HSE06-D3(BJ)": 0.19, "rev-vdW-DF2": 0.17, "RPBE": 0.31}, {"member": "NH₃(g) → NH₂* + H*", "note": "Its own record lists a doubt.", "r²SCAN+rVV10": 0.66, "HSE06-D3(BJ)": 0.69, "rev-vdW-DF2": 0.51, "RPBE": 0.57}, {"member": "SbH₃(g) → SbH₂* + H*", "note": "No path was found."}, {"member": "SiCl₄(g) → SiCl₃* + Cl*", "note": "Its own record lists a doubt. Its saddle is very loose, or another motion's.", "r²SCAN+rVV10": 0.35, "HSE06-D3(BJ)": 0.3, "rev-vdW-DF2": 0.28, "RPBE": 0.82}, {"member": "SiF₄(g) → SiF₃* + F*", "r²SCAN+rVV10": 0.25, "HSE06-D3(BJ)": 0.28, "rev-vdW-DF2": 0.15, "RPBE": 0.63}, {"member": "SiHCl₃(g) → SiCl₃* + H*", "note": "Its own record lists a doubt.", "r²SCAN+rVV10": 0.37, "HSE06-D3(BJ)": 0.35, "rev-vdW-DF2": 0.32, "RPBE": 0.75}, {"member": "SiH₃CH₃(g) → SiH₃* + CH₃*", "r²SCAN+rVV10": 1.17, "HSE06-D3(BJ)": 1.12, "rev-vdW-DF2": 1.16, "RPBE": 1.41}, {"member": "SiH₃Cl(g) → SiH₂Cl* + H*", "r²SCAN+rVV10": 0.52, "HSE06-D3(BJ)": 0.52, "rev-vdW-DF2": 0.5, "RPBE": 0.82}, {"member": "SiH₃Cl(g) → SiH₃* + Cl*", "r²SCAN+rVV10": 0.15, "HSE06-D3(BJ)": 0.08, "rev-vdW-DF2": 0.14, "RPBE": 0.33}, {"member": "Si₃H₈(g) → SiH(SiH₃)₂* + H*", "r²SCAN+rVV10": 0.64, "HSE06-D3(BJ)": 0.69, "rev-vdW-DF2": 0.63, "RPBE": 0.9}, {"member": "Si₃H₈(g) → Si₂H₅* + SiH₃*", "r²SCAN+rVV10": 0.43, "HSE06-D3(BJ)": 0.5, "rev-vdW-DF2": 0.48, "RPBE": 0.6}, {"member": "SnCl₄(g) → SnCl₃* + Cl*", "note": "A path with no barrier was found. The rise from the adsorbed complex is unknown."}], "agreement": {"margin": 0.03, "all methods but RPBE": {"on_each_member's_sign": {"agree": 14, "disagree": 0}, "on_each_pair's_order": {"agree": 64, "disagree": 10, "too_close_to_tell": 17}}, "all methods": {"on_each_member's_sign": {"agree": 14, "disagree": 0}, "on_each_pair's_order": {"agree": 56, "disagree": 21, "too_close_to_tell": 14}}, "HSE06-D3(BJ) against r²SCAN+rVV10": {"on_each_member's_sign": {"agree": 14, "disagree": 0}, "on_each_pair's_order": {"agree": 71, "disagree": 2, "too_close_to_tell": 18}, "mean_difference": -0.00143, "mean_absolute_difference_as_percent_of_the_mean_size": 11.3, "mean_absolute_difference_in_changes_between_members_as_percent_of_their_mean_size": 22.3}, "rev-vdW-DF2 against r²SCAN+rVV10": {"on_each_member's_sign": {"agree": 14, "disagree": 0}, "on_each_pair's_order": {"agree": 71, "disagree": 2, "too_close_to_tell": 18}, "mean_difference": -0.0343, "mean_absolute_difference_as_percent_of_the_mean_size": 12.0, "mean_absolute_difference_in_changes_between_members_as_percent_of_their_mean_size": 22.8}, "RPBE against r²SCAN+rVV10": {"on_each_member's_sign": {"agree": 14, "disagree": 0}, "on_each_pair's_order": {"agree": 65, "disagree": 10, "too_close_to_tell": 16}, "mean_difference": 0.16, "mean_absolute_difference_as_percent_of_the_mean_size": 51.7, "mean_absolute_difference_in_changes_between_members_as_percent_of_their_mean_size": 76.6}}}, {"quantity": "the saddle's energy from the gas, in eV", "methods_and_checks": ["Plane-wave PAW DFT on slabs in VASP 6.6.1, with no zero-point terms. A learned potential proposed the structures, r²SCAN+rVV10 converged them, and any other method is a single point on those. This sort of step missed our check against measurements. Against 3 measured activation energies of hydrides' and HCl's sticking on Si(001) and Ge(001), with zero-point terms added and the lowest of our mechanisms for each, r²SCAN+rVV10 was off by 0.33 eV on average (98% of their mean size), and too low in each. On the same structures the error was 0.26 eV (77%) in HSE06-D3(BJ), 0.21 eV (62%) in rev-vdW-DF2, 0.19 eV (57%) in RPBE. An apparent activation energy of sticking is only a rough measure of the saddle's energy from the gas. These checks, and any counts of repeated searches, are from calculations in our DFT code, another code. On our DFT code's structures for 81 cases, VASP's barriers and energies differed from that code's by a mean 0.016 eV in r²SCAN+rVV10 (1.4% of their mean size), by 0.009 eV or less in HSE06-D3(BJ) and RPBE (under 1%), and by 0.031 eV in rev-vdW-DF2 (3%). In the 38 quickest of 64 cases that were repeated whole, r²SCAN+rVV10's values differed by a median 0.013 eV (1%). But three of those searches ended with another path or site, and had values up to fourfold, or 1.5 eV, apart. RPBE has no dispersion term, so can put a state that dispersion binds, as it does a large adsorbed molecule, far too high. The methods' agreement is therefore also counted without it."], "members": [{"member": "AlCl₃(g) → AlCl₂* + Cl*", "note": "Its own record lists a doubt.", "r²SCAN+rVV10": -1.73, "HSE06-D3(BJ)": -2.05, "rev-vdW-DF2": -1.64, "RPBE": -0.96}, {"member": "AsH₂C(CH₃)₃(g) → AsHC(CH₃)₃* + H*", "note": "Its own record lists a doubt.", "r²SCAN+rVV10": -0.7, "HSE06-D3(BJ)": -0.93, "rev-vdW-DF2": -0.62, "RPBE": 0.11}, {"member": "BCl₃(g) → BCl₂* + Cl*", "r²SCAN+rVV10": -1.17, "HSE06-D3(BJ)": -1.34, "rev-vdW-DF2": -1.19, "RPBE": -0.27}, {"member": "Ga(CH₃)₃(g) → Ga(CH₃)₂* + CH₃*", "r²SCAN+rVV10": -0.89, "HSE06-D3(BJ)": -0.96, "rev-vdW-DF2": -0.79, "RPBE": 0.08}, {"member": "GeCl₄(g) → GeCl₃* + Cl*", "note": "No path was found."}, {"member": "Ge₂H₆(g) → Ge₂H₅* + H*", "note": "Its value was withheld."}, {"member": "H₂O(g) → OH* + H*", "r²SCAN+rVV10": -0.2, "HSE06-D3(BJ)": -0.19, "rev-vdW-DF2": -0.17, "RPBE": 0.22}, {"member": "NH₃(g) → NH₂* + H*", "note": "Its own record lists a doubt.", "r²SCAN+rVV10": -0.32, "HSE06-D3(BJ)": -0.32, "rev-vdW-DF2": -0.27, "RPBE": 0.16}, {"member": "SbH₃(g) → SbH₂* + H*", "note": "No path was found."}, {"member": "SiCl₄(g) → SiCl₃* + Cl*", "note": "Its own record lists a doubt. Its saddle is very loose, or another motion's.", "r²SCAN+rVV10": -0.15, "HSE06-D3(BJ)": -0.38, "rev-vdW-DF2": -0.26, "RPBE": 0.82}, {"member": "SiF₄(g) → SiF₃* + F*", "r²SCAN+rVV10": -0.03, "HSE06-D3(BJ)": -0.03, "rev-vdW-DF2": -0.11, "RPBE": 0.63}, {"member": "SiHCl₃(g) → SiCl₃* + H*", "note": "Its own record lists a doubt.", "r²SCAN+rVV10": -0.07, "HSE06-D3(BJ)": -0.25, "rev-vdW-DF2": -0.15, "RPBE": 0.75}, {"member": "SiH₃CH₃(g) → SiH₃* + CH₃*", "r²SCAN+rVV10": 0.83, "HSE06-D3(BJ)": 0.66, "rev-vdW-DF2": 0.78, "RPBE": 1.41}, {"member": "SiH₃Cl(g) → SiH₂Cl* + H*", "r²SCAN+rVV10": 0.16, "HSE06-D3(BJ)": 0.04, "rev-vdW-DF2": 0.11, "RPBE": 0.82}, {"member": "SiH₃Cl(g) → SiH₃* + Cl*", "r²SCAN+rVV10": -0.21, "HSE06-D3(BJ)": -0.4, "rev-vdW-DF2": -0.26, "RPBE": 0.33}, {"member": "Si₃H₈(g) → SiH(SiH₃)₂* + H*", "r²SCAN+rVV10": 0.14, "HSE06-D3(BJ)": -0.07, "rev-vdW-DF2": 0.06, "RPBE": 0.9}, {"member": "Si₃H₈(g) → Si₂H₅* + SiH₃*", "r²SCAN+rVV10": -0.07, "HSE06-D3(BJ)": -0.25, "rev-vdW-DF2": -0.08, "RPBE": 0.6}, {"member": "SnCl₄(g) → SnCl₃* + Cl*", "note": "A path with no barrier was found."}], "agreement": {"margin": 0.03, "all methods but RPBE": {"on_each_member's_sign": {"agree": 12, "disagree": 1, "too_close_to_tell": 1}, "on_each_pair's_order": {"agree": 79, "disagree": 6, "too_close_to_tell": 6}}, "all methods": {"on_each_member's_sign": {"agree": 4, "disagree": 10}, "on_each_pair's_order": {"agree": 74, "disagree": 13, "too_close_to_tell": 4}}, "HSE06-D3(BJ) against r²SCAN+rVV10": {"on_each_member's_sign": {"agree": 12, "disagree": 1, "too_close_to_tell": 1}, "on_each_pair's_order": {"agree": 80, "disagree": 6, "too_close_to_tell": 5}, "mean_difference": -0.147, "mean_absolute_difference_as_percent_of_the_mean_size": 31.2, "mean_absolute_difference_in_changes_between_members_as_percent_of_their_mean_size": 16.1}, "rev-vdW-DF2 against r²SCAN+rVV10": {"on_each_member's_sign": {"agree": 13, "disagree": 0, "too_close_to_tell": 1}, "on_each_pair's_order": {"agree": 82, "disagree": 1, "too_close_to_tell": 8}, "mean_difference": -0.0129, "mean_absolute_difference_as_percent_of_the_mean_size": 13.2, "mean_absolute_difference_in_changes_between_members_as_percent_of_their_mean_size": 11.8}, "RPBE against r²SCAN+rVV10": {"on_each_member's_sign": {"agree": 5, "disagree": 8, "too_close_to_tell": 1}, "on_each_pair's_order": {"agree": 81, "disagree": 4, "too_close_to_tell": 6}, "mean_difference": 0.715, "mean_absolute_difference_as_percent_of_the_mean_size": 150.1, "mean_absolute_difference_in_changes_between_members_as_percent_of_their_mean_size": 29.3}}}, {"quantity": "the adsorption energy, in eV", "methods_and_checks": ["Plane-wave PAW DFT on slabs in VASP 6.6.1, with no zero-point terms. A learned potential proposed the structures, r²SCAN+rVV10 converged them, and any other method is a single point on those. This sort of step missed our check against measurements. Against 3 measured activation energies of hydrides' and HCl's sticking on Si(001) and Ge(001), with zero-point terms added and the lowest of our mechanisms for each, r²SCAN+rVV10 was off by 0.33 eV on average (98% of their mean size), and too low in each. On the same structures the error was 0.26 eV (77%) in HSE06-D3(BJ), 0.21 eV (62%) in rev-vdW-DF2, 0.19 eV (57%) in RPBE. An apparent activation energy of sticking is only a rough measure of the saddle's energy from the gas. These checks, and any counts of repeated searches, are from calculations in our DFT code, another code. On our DFT code's structures for 81 cases, VASP's barriers and energies differed from that code's by a mean 0.016 eV in r²SCAN+rVV10 (1.4% of their mean size), by 0.009 eV or less in HSE06-D3(BJ) and RPBE (under 1%), and by 0.031 eV in rev-vdW-DF2 (3%). In the 38 quickest of 64 cases that were repeated whole, r²SCAN+rVV10's values differed by a median 0.013 eV (1%). But three of those searches ended with another path or site, and had values up to fourfold, or 1.5 eV, apart. RPBE has no dispersion term, so can put a state that dispersion binds, as it does a large adsorbed molecule, far too high. The methods' agreement is therefore also counted without it."], "members": [{"member": "AlCl₃(g) → AlCl₂* + Cl*", "note": "Its own record lists a doubt.", "r²SCAN+rVV10": -1.94, "HSE06-D3(BJ)": -2.15, "rev-vdW-DF2": -1.88, "RPBE": -1.04}, {"member": "AsH₂C(CH₃)₃(g) → AsHC(CH₃)₃* + H*", "note": "Its own record lists a doubt.", "r²SCAN+rVV10": -0.88, "HSE06-D3(BJ)": -1.2, "rev-vdW-DF2": -0.66, "RPBE": 0.13}, {"member": "BCl₃(g) → BCl₂* + Cl*", "r²SCAN+rVV10": -1.39, "HSE06-D3(BJ)": -1.55, "rev-vdW-DF2": -1.4, "RPBE": -0.44}, {"member": "Ga(CH₃)₃(g) → Ga(CH₃)₂* + CH₃*", "r²SCAN+rVV10": -1.06, "HSE06-D3(BJ)": -1.12, "rev-vdW-DF2": -0.99, "RPBE": -0.11}, {"member": "GeCl₄(g) → GeCl₃* + Cl*", "r²SCAN+rVV10": -0.86, "HSE06-D3(BJ)": -1.03, "rev-vdW-DF2": -0.98, "RPBE": 0.22}, {"member": "Ge₂H₆(g) → Ge₂H₅* + H*", "note": "Its own record lists a doubt. Its reaction energy is for the product in which Ge₂H₅ goes to the Si rest atom and H to the Si adatom, and its other values are for a path on which Ge₂H₅ goes to the Si adatom and H to the Si rest atom.", "r²SCAN+rVV10": -0.39, "HSE06-D3(BJ)": -0.58, "rev-vdW-DF2": -0.41, "RPBE": 0.22}, {"member": "H₂O(g) → OH* + H*", "r²SCAN+rVV10": -0.37, "HSE06-D3(BJ)": -0.38, "rev-vdW-DF2": -0.34, "RPBE": -0.09}, {"member": "NH₃(g) → NH₂* + H*", "note": "Its own record lists a doubt.", "r²SCAN+rVV10": -0.98, "HSE06-D3(BJ)": -1.01, "rev-vdW-DF2": -0.77, "RPBE": -0.41}, {"member": "SbH₃(g) → SbH₂* + H*", "note": "Its own record lists a doubt. In its adsorbed state the surface is already a radical, so the gas has begun to react.", "r²SCAN+rVV10": -0.29, "HSE06-D3(BJ)": -0.57, "rev-vdW-DF2": -0.14, "RPBE": 0.36}, {"member": "SiCl₄(g) → SiCl₃* + Cl*", "note": "Its own record lists a doubt.", "r²SCAN+rVV10": -0.51, "HSE06-D3(BJ)": -0.68, "rev-vdW-DF2": -0.54, "RPBE": 0.24}, {"member": "SiF₄(g) → SiF₃* + F*", "r²SCAN+rVV10": -0.29, "HSE06-D3(BJ)": -0.31, "rev-vdW-DF2": -0.26, "RPBE": 0.09}, {"member": "SiHCl₃(g) → SiCl₃* + H*", "note": "Its own record lists a doubt.", "r²SCAN+rVV10": -0.43, "HSE06-D3(BJ)": -0.6, "rev-vdW-DF2": -0.47, "RPBE": 0.2}, {"member": "SiH₃CH₃(g) → SiH₃* + CH₃*", "r²SCAN+rVV10": -0.34, "HSE06-D3(BJ)": -0.46, "rev-vdW-DF2": -0.38, "RPBE": 0.13}, {"member": "SiH₃Cl(g) → SiH₂Cl* + H*", "r²SCAN+rVV10": -0.36, "HSE06-D3(BJ)": -0.48, "rev-vdW-DF2": -0.4, "RPBE": 0.16}, {"member": "SiH₃Cl(g) → SiH₃* + Cl*", "r²SCAN+rVV10": -0.36, "HSE06-D3(BJ)": -0.48, "rev-vdW-DF2": -0.4, "RPBE": 0.16}, {"member": "Si₃H₈(g) → SiH(SiH₃)₂* + H*", "r²SCAN+rVV10": -0.5, "HSE06-D3(BJ)": -0.76, "rev-vdW-DF2": -0.57, "RPBE": 0.24}, {"member": "Si₃H₈(g) → Si₂H₅* + SiH₃*", "r²SCAN+rVV10": -0.5, "HSE06-D3(BJ)": -0.75, "rev-vdW-DF2": -0.57, "RPBE": 0.23}, {"member": "SnCl₄(g) → SnCl₃* + Cl*", "r²SCAN+rVV10": -1.55, "HSE06-D3(BJ)": -1.76, "rev-vdW-DF2": -1.6, "RPBE": -0.38}], "agreement": {"margin": 0.03, "all methods but RPBE": {"on_each_member's_sign": {"agree": 18, "disagree": 0}, "on_each_pair's_order": {"agree": 127, "disagree": 9, "too_close_to_tell": 17}}, "all methods": {"on_each_member's_sign": {"agree": 6, "disagree": 12}, "on_each_pair's_order": {"agree": 77, "disagree": 51, "too_close_to_tell": 25}}, "HSE06-D3(BJ) against r²SCAN+rVV10": {"on_each_member's_sign": {"agree": 18, "disagree": 0}, "on_each_pair's_order": {"agree": 129, "disagree": 6, "too_close_to_tell": 18}, "mean_difference": -0.159, "mean_absolute_difference_as_percent_of_the_mean_size": 22.1, "mean_absolute_difference_in_changes_between_members_as_percent_of_their_mean_size": 20.1}, "rev-vdW-DF2 against r²SCAN+rVV10": {"on_each_member's_sign": {"agree": 18, "disagree": 0}, "on_each_pair's_order": {"agree": 136, "disagree": 1, "too_close_to_tell": 16}, "mean_difference": 0.0133, "mean_absolute_difference_as_percent_of_the_mean_size": 10.0, "mean_absolute_difference_in_changes_between_members_as_percent_of_their_mean_size": 20.0}, "RPBE against r²SCAN+rVV10": {"on_each_member's_sign": {"agree": 6, "disagree": 12}, "on_each_pair's_order": {"agree": 87, "disagree": 36, "too_close_to_tell": 30}, "mean_difference": 0.717, "mean_absolute_difference_as_percent_of_the_mean_size": 99.3, "mean_absolute_difference_in_changes_between_members_as_percent_of_their_mean_size": 55.8}}}, {"quantity": "the reaction energy, in eV", "methods_and_checks": ["Plane-wave PAW DFT on slabs in VASP 6.6.1, with no zero-point terms. A learned potential proposed the structures, r²SCAN+rVV10 converged them, and any other method is a single point on those. This sort of step missed our check against measurements. Against 3 measured activation energies of hydrides' and HCl's sticking on Si(001) and Ge(001), with zero-point terms added and the lowest of our mechanisms for each, r²SCAN+rVV10 was off by 0.33 eV on average (98% of their mean size), and too low in each. On the same structures the error was 0.26 eV (77%) in HSE06-D3(BJ), 0.21 eV (62%) in rev-vdW-DF2, 0.19 eV (57%) in RPBE. An apparent activation energy of sticking is only a rough measure of the saddle's energy from the gas. These checks, and any counts of repeated searches, are from calculations in our DFT code, another code. On our DFT code's structures for 81 cases, VASP's barriers and energies differed from that code's by a mean 0.016 eV in r²SCAN+rVV10 (1.4% of their mean size), by 0.009 eV or less in HSE06-D3(BJ) and RPBE (under 1%), and by 0.031 eV in rev-vdW-DF2 (3%). In the 38 quickest of 64 cases that were repeated whole, r²SCAN+rVV10's values differed by a median 0.013 eV (1%). But three of those searches ended with another path or site, and had values up to fourfold, or 1.5 eV, apart. RPBE has no dispersion term, so can put a state that dispersion binds, as it does a large adsorbed molecule, far too high. The methods' agreement is therefore also counted without it."], "members": [{"member": "AlCl₃(g) → AlCl₂* + Cl*", "note": "Its own record lists a doubt.", "r²SCAN+rVV10": -1.8, "HSE06-D3(BJ)": -2.14, "rev-vdW-DF2": -1.7, "RPBE": -1.07}, {"member": "AsH₂C(CH₃)₃(g) → AsHC(CH₃)₃* + H*", "note": "Its own record lists a doubt.", "r²SCAN+rVV10": -2.33, "HSE06-D3(BJ)": -2.52, "rev-vdW-DF2": -2.11, "RPBE": -1.55}, {"member": "BCl₃(g) → BCl₂* + Cl*", "r²SCAN+rVV10": -2.13, "HSE06-D3(BJ)": -2.33, "rev-vdW-DF2": -1.95, "RPBE": -1.32}, {"member": "Ga(CH₃)₃(g) → Ga(CH₃)₂* + CH₃*", "r²SCAN+rVV10": -2.57, "HSE06-D3(BJ)": -2.79, "rev-vdW-DF2": -2.33, "RPBE": -1.63}, {"member": "GeCl₄(g) → GeCl₃* + Cl*", "r²SCAN+rVV10": -3.07, "HSE06-D3(BJ)": -3.39, "rev-vdW-DF2": -2.93, "RPBE": -2.01}, {"member": "Ge₂H₆(g) → Ge₂H₅* + H*", "note": "Its own record lists a doubt. In RPBE another of its products lies lower. Its reaction energy is for the product in which Ge₂H₅ goes to the Si rest atom and H to the Si adatom, and its other values are for a path on which Ge₂H₅ goes to the Si adatom and H to the Si rest atom.", "r²SCAN+rVV10": -2.26, "HSE06-D3(BJ)": -2.55, "rev-vdW-DF2": -2.05, "RPBE": -1.39}, {"member": "H₂O(g) → OH* + H*", "r²SCAN+rVV10": -2.55, "HSE06-D3(BJ)": -2.52, "rev-vdW-DF2": -2.25, "RPBE": -2.03}, {"member": "NH₃(g) → NH₂* + H*", "note": "Its own record lists a doubt.", "r²SCAN+rVV10": -2.12, "HSE06-D3(BJ)": -2.15, "rev-vdW-DF2": -1.85, "RPBE": -1.6}, {"member": "SbH₃(g) → SbH₂* + H*", "note": "Its own record lists a doubt.", "r²SCAN+rVV10": -2.34, "HSE06-D3(BJ)": -2.63, "rev-vdW-DF2": -2.15, "RPBE": -1.66}, {"member": "SiCl₄(g) → SiCl₃* + Cl*", "note": "Its own record lists a doubt.", "r²SCAN+rVV10": -2.37, "HSE06-D3(BJ)": -2.73, "rev-vdW-DF2": -2.28, "RPBE": -1.38}, {"member": "SiF₄(g) → SiF₃* + F*", "r²SCAN+rVV10": -1.75, "HSE06-D3(BJ)": -1.92, "rev-vdW-DF2": -1.64, "RPBE": -1.21}, {"member": "SiHCl₃(g) → SiCl₃* + H*", "note": "Its own record lists a doubt.", "r²SCAN+rVV10": -2.17, "HSE06-D3(BJ)": -2.5, "rev-vdW-DF2": -2.04, "RPBE": -1.19}, {"member": "SiH₃CH₃(g) → SiH₃* + CH₃*", "r²SCAN+rVV10": -2.03, "HSE06-D3(BJ)": -2.26, "rev-vdW-DF2": -1.85, "RPBE": -1.38}, {"member": "SiH₃Cl(g) → SiH₂Cl* + H*", "r²SCAN+rVV10": -2.0, "HSE06-D3(BJ)": -2.25, "rev-vdW-DF2": -1.83, "RPBE": -1.29}, {"member": "SiH₃Cl(g) → SiH₃* + Cl*", "r²SCAN+rVV10": -2.12, "HSE06-D3(BJ)": -2.35, "rev-vdW-DF2": -1.96, "RPBE": -1.5}, {"member": "Si₃H₈(g) → SiH(SiH₃)₂* + H*", "r²SCAN+rVV10": -2.19, "HSE06-D3(BJ)": -2.48, "rev-vdW-DF2": -2.03, "RPBE": -1.41}, {"member": "Si₃H₈(g) → Si₂H₅* + SiH₃*", "r²SCAN+rVV10": -2.3, "HSE06-D3(BJ)": -2.61, "rev-vdW-DF2": -2.14, "RPBE": -1.46}, {"member": "SnCl₄(g) → SnCl₃* + Cl*", "r²SCAN+rVV10": -3.09, "HSE06-D3(BJ)": -3.46, "rev-vdW-DF2": -2.96, "RPBE": -2.04}], "agreement": {"margin": 0.03, "all methods but RPBE": {"on_each_member's_sign": {"agree": 18, "disagree": 0}, "on_each_pair's_order": {"agree": 129, "disagree": 5, "too_close_to_tell": 19}}, "all methods": {"on_each_member's_sign": {"agree": 18, "disagree": 0}, "on_each_pair's_order": {"agree": 100, "disagree": 28, "too_close_to_tell": 25}}, "HSE06-D3(BJ) against r²SCAN+rVV10": {"on_each_member's_sign": {"agree": 18, "disagree": 0}, "on_each_pair's_order": {"agree": 131, "disagree": 5, "too_close_to_tell": 17}, "mean_difference": -0.244, "mean_absolute_difference_as_percent_of_the_mean_size": 10.8, "mean_absolute_difference_in_changes_between_members_as_percent_of_their_mean_size": 29.4}, "rev-vdW-DF2 against r²SCAN+rVV10": {"on_each_member's_sign": {"agree": 18, "disagree": 0}, "on_each_pair's_order": {"agree": 137, "disagree": 0, "too_close_to_tell": 16}, "mean_difference": 0.174, "mean_absolute_difference_as_percent_of_the_mean_size": 7.6, "mean_absolute_difference_in_changes_between_members_as_percent_of_their_mean_size": 16.7}, "RPBE against r²SCAN+rVV10": {"on_each_member's_sign": {"agree": 18, "disagree": 0}, "on_each_pair's_order": {"agree": 113, "disagree": 18, "too_close_to_tell": 22}, "mean_difference": 0.782, "mean_absolute_difference_as_percent_of_the_mean_size": 34.2, "mean_absolute_difference_in_changes_between_members_as_percent_of_their_mean_size": 52.8}}}]}